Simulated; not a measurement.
{"formula": "BaGdAgS3", "space_group": "Cmcm", "property": "magnetic ground state among collinear orders", "method": {"name": "r²SCAN+rVV10", "program": "dft", "known_error": "On compounds whose moments are Gd's in our tests, it told rightly whether a magnet has a net moment or is an antiferromagnet in 74 of 88, and gave a net moment to 14 of the 68 antiferromagnets. Its competing phases and elements may have used any of our builds. Put on one zero, their energies agreed within 0.13 meV per atom in nine of ten, but about one magnetic run in fifty ended in another state."}, "notes": ["The moments are spins alone, and a site's is that within a sphere whose radius is about 0.4 of its atom's shortest bond.", "The gap in r²SCAN+rVV10 is typically 20 to 30% too narrow, by our tests."], "caution": "Some of these results are doubtful; see the notes after them.", "structure": {"cell": {"a": 4.133, "b": 13.639, "c": 10.349}, "sites": [["Ag", "4c", 0, 0.4687, 0.25], ["Ba", "4c", 0, 0.7466, 0.25], ["Gd", "4a", 0, 0, 0], ["S", "4c", 0, 0.0769, 0.25], ["S", "8f", 0, 0.3646, 0.0515]], "relaxed_in": "r²SCAN+rVV10", "starting_structure": "a calculated one from the Alexandria database"}, "values": {"magnetic_order": "antiferromagnetic", "kind_of_order_is_decided_in_this_method": true, "net_moment_μB_per_formula_unit": 0.0, "site_moments_μB": {"Gd": [6.96, -6.96]}, "list_of_orders": [{"order": "the ground state's order (spins opposed in all of the Gd–Gd pairs at 4.13 Å, all at 5.17 Å and half at 7.13 Å)", "energy_meV_per_magnetic_atom": -1.0}, {"order": "spins opposed in all of the Gd–Gd pairs at 4.13 Å, none at 5.17 Å and half at 7.13 Å", "energy_meV_per_magnetic_atom": -1.0}, {"order": "spins opposed in all of the Gd–Gd pairs at 4.13 Å, half at 5.17 Å and half at 7.13 Å", "energy_meV_per_magnetic_atom": -0.9}, {"order": "spins opposed in none of the Gd–Gd pairs at 4.13 Å, all at 5.17 Å and none at 7.13 Å", "energy_meV_per_magnetic_atom": -0.5}, {"order": "parallel spins", "energy_meV_per_magnetic_atom": 0}]}, "ground_state": {"method": "r²SCAN+rVV10", "program": "dft", "energy_above_hull_meV_per_atom": 0}, "notes_on_the_results": {"notes": ["By their coarse meshes of k-points, the list's energies can be several meV off.", "Learned potentials relaxed some other structures of this formula and put them higher, and DFT didn't calculate them, so one may still be lower.", "Spins are opposed in all of the Gd–Gd pairs at 4.13 Å and in all at 5.17 Å. The spins form alternating (112) layers, 3.1 Å apart.", "This is the lowest state found from nine collinear starts. The list's distances and energies, per Gd, are from rougher runs with fewer k-points, on the structure relaxed from parallel spins. With the full k-points, and relaxed only where that promised a gain, this state lies 0.8 meV per Gd below parallel spins. Relaxing this order promised next to no gain, so its structure is the one to which the parallel start relaxed. The list leaves out further states, from −0.5 up."]}}